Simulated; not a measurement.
{"material": "amorphous B₄₃N₂₉C₂₈ at 3.231 g/cm³", "nominal_atomic_percent": {"B": 43.0, "C": 28.0, "N": 29.0}, "how_its_cells_were_made": "Learned potentials (NEPs) cooled 6 melts of about 100 atoms (starting temperature 4800 to 5900 K) at 12 to 51 K/ps, at the stated density. Of several coolings of each, the amorphous one of lowest energy was annealed by the learned potential PET-MAD. The amorphous ones were 5 from NEP89. VASP, in r²SCAN+rVV10 without spin, then relaxed each glass's atoms at 0 K. Springs hindered gas molecules from forming while it was hot. The density is an input. So fast a quench leaves far more dangling bonds than a real film has, and the composition may really crystallise or unmix.", "remarks": ["Some of these results are doubtful; see the notes after them."], "cell": "Number 1 of 5. One cell's values scatter about the glass's.", "atoms_in_the_cell": {"B": 43, "C": 28, "N": 29}, "structure": {"method": "A learned potential's quench, last relaxed in r²SCAN+rVV10 by our DFT code.", "cubic_cell_side_angstrom": 8.529, "positions_angstrom": {"B": [[1.66, 1.39, 5.6], [1.66, 6.1, 8.19], [3.48, 6.38, 0.42], [6.75, 3.98, 0.15], [1.57, 5.46, 5.89], [5.75, 7.02, 6.2], [5.25, 2.19, 8.04], [2.6, 3.86, 4.46], [4.24, 5.17, 3.05], [1.12, 2.56, 8.24], [5.54, 7.7, 0.21], [2.2, 6.4, 3.87], [7.33, 8.02, 6.93], [7.86, 8.34, 3.81], [1.51, 7.77, 5.24], [2.56, 0.07, 0.57], [8.2, 2.63, 7.45], [3.15, 6.21, 6.26], [0.05, 3.69, 4.84], [1.12, 3.93, 6.99], [7.3, 1.95, 1.21], [4.78, 2.59, 4.68], [5.78, 6.67, 3.81], [8.14, 4.25, 1.88], [6.83, 4.22, 6.13], [7.8, 6.99, 2.23], [5.88, 3.47, 2.4], [7.63, 0.16, 1.13], [3.96, 8.09, 5.06], [0.64, 8.51, 0.81], [7.98, 6.25, 4.81], [3.21, 4.0, 8.41], [5.19, 5.18, 7.67], [5.84, 6.04, 1.45], [4.93, 4.81, 5.47], [6.26, 0.79, 2.08], [5.53, 0.42, 4.41], [4.2, 7.96, 2.27], [0.42, 1.03, 6.91], [7.8, 5.93, 7.28], [2.08, 4.6, 2.06], [6.32, 4.34, 4.52], [3.48, 3.0, 6.57]], "C": [[7.91, 7.21, 8.36], [0.67, 6.51, 1.83], [4.78, 1.79, 0.99], [0.75, 7.04, 0.43], [1.91, 7.2, 2.48], [5.0, 0.26, 1.28], [8.47, 2.58, 3.68], [1.69, 0.89, 1.53], [3.59, 1.75, 4.17], [4.55, 3.65, 7.81], [3.79, 0.47, 6.46], [1.51, 0.04, 2.7], [6.95, 7.25, 0.92], [3.77, 2.91, 1.65], [7.31, 6.95, 3.62], [6.65, 4.62, 1.56], [1.49, 0.07, 6.66], [2.4, 2.49, 3.6], [3.13, 1.61, 5.74], [1.11, 1.78, 4.15], [0.89, 0.3, 3.93], [7.05, 1.75, 5.58], [7.15, 2.04, 4.08], [2.35, 3.02, 2.07], [8.45, 2.7, 2.06], [2.75, 8.39, 7.48], [5.13, 0.95, 6.92], [1.24, 2.31, 1.36]], "N": [[4.92, 6.62, 2.57], [4.48, 3.84, 2.28], [7.02, 2.53, 8.38], [4.94, 6.2, 0.25], [5.83, 8.17, 7.3], [0.94, 6.41, 4.9], [4.73, 5.87, 6.42], [5.63, 1.49, 5.61], [5.93, 2.16, 1.8], [6.76, 0.77, 3.55], [6.09, 3.04, 3.89], [2.28, 3.23, 7.6], [7.63, 4.81, 4.88], [5.3, 5.27, 4.13], [0.75, 5.36, 7.24], [6.76, 4.86, 7.5], [7.77, 0.67, 6.12], [2.77, 5.08, 3.43], [7.64, 2.94, 6.11], [2.91, 7.16, 5.02], [2.64, 5.16, 0.59], [7.29, 6.73, 6.13], [4.1, 0.42, 3.76], [3.0, 7.45, 1.46], [0.7, 5.08, 2.02], [2.86, 6.89, 7.58], [5.37, 7.6, 4.92], [3.93, 3.74, 5.33], [1.37, 4.02, 5.42]]}}, "density": {"method": "It's an input.", "g_per_cm3": 3.23}, "pressure": {"method": "The static pressure at that density, in r²SCAN+rVV10 by our DFT code.", "known_error": "It was within 1.5 GPa of VASP's in 19 films. It depends on the quench, and isn't a prediction of a deposited film's stress.", "caution": "Some of these results are doubtful; see the notes after them.", "gpa": 23.2, "notes_on_the_results": {"caution": ["At this density the quenched network is strongly compressed, so the values below aren't those of a film that is free of stress."]}}, "thermal_conductivity": {"method": "Calculated by the harmonic theory of Allen and Feldman, in r²SCAN+rVV10 without spin, by our plane-wave PAW DFT code. That relaxed the cell's atoms again at its volume, to 0.003 eV/Å, and found its force constants by perturbation theory, at 500 eV and the k-point (¼, ¼, ¼). They were interpolated to 4×4×4 wavevectors, with the long-ranged forces of the Born charges. A mode's diffusivity sums its couplings to the others by the heat flux, and we gave that sum's delta function a Gaussian's standard deviation of 2.8 meV, which is four spacings of the lower half of the modes. The modes have Bose–Einstein statistics, and the structure is frozen at every temperature. Anharmonicity, the long free paths of sound waves, any electrons' heat and a film's interfaces are left out.", "known_error": "It failed its check, and can read far too low. For 17 films of silicon nitride, silicon and carbon at room temperature, it gave a median 0.7 of the measured value, and 0.4 to 1.0 for eight in ten. It told them apart no better than one constant does. Hydrogenated silicon came out at a third of the measured value, and a bulk diamond-like carbon at under a tenth. Three carbon films read 0.8 to 1.5 at room temperature, and 0.4 to 0.9 at 100 K.", "cautions": ["Some of these results are doubtful; see the notes after them."], "at_300_k_w_per_m_k": 2.25, "along_x_y_and_z_at_300_k_w_per_m_k": [2.36, 2.32, 2.07], "by_temperature_w_per_m_k": {"100 K": 0.48, "150 K": 0.945, "200 K": 1.43, "250 K": 1.87, "300 K": 2.25, "400 K": 2.81, "500 K": 3.18, "600 K": 3.43}, "notes_on_the_results": {"cautions": ["In this cell, halving or doubling the Gaussian changes the value at 300 K by 15%.", "In this cell, halving or doubling the Gaussian changes the value at 100 K by 46%."]}}, "dielectric_response": {"method": "Perturbation theory in r²SCAN+rVV10 by our DFT code, on a shifted 2×2×2 mesh, with the ions' part from the harmonic modes at Γ. One soft mode can dominate that part in a cell.", "known_error": "These weren't checked against measurements, and defect levels in a quenched cell's gap can inflate them. In 16 cells the electronic constant was a median 7% above that of a method in VASP, and the static one 11%.", "electronic_dielectric_constant": 7.22, "static_dielectric_constant": 11.3, "mean_born_charges_e": {"B": 1.71, "C": -0.51, "N": -2.04}}, "notes_on_the_results": {"remarks": ["1 of the 6 melts ended with crystallites or stacked layers, and is left out."]}, "run_times": ["r²SCAN+rVV10 relaxation, perturbation theory with a field and Allen–Feldman sums in our DFT code (100 atoms): 338 s on 16 vCPUs (AMD EPYC)."]}